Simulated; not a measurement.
{"what": "One Ar atom of 25 eV hits Si(111), with one OH on each top Si atom, along the normal, as an ion from a plasma would", "aimed_at": "point 1 of an evenly scattered sequence", "series": "Other records change one of the energy, the projectile, the angle, the aim and the surface.", "method": "Born–Oppenheimer dynamics on r²SCAN forces from plane-wave PAW DFT in VASP, at a cutoff of 400 eV, with the PAW files Si_GW, H_GW, O_GW_new and Ar_GW, one k-point off Γ, Gaussian smearing of 0.08 eV and no dipole correction. Our script moved the atoms by velocity Verlet, with a varying time step. The slab was relaxed in r²SCAN, to forces of 0.03 eV/Å, and starts at rest, with no thermal or zero-point motion. The Ar arrives as a neutral atom with 25 eV far from the surface, and stands for an ion that has been neutralised on its way in. The atoms at the slab's back are on weak springs, with friction and a mass of at least 16 daltons, so that they take up the shock as a deep solid would. Atoms over 4.3 Å to the side of the first contact have a weaker friction, which takes up what would have spread sideways, unless the projectile has touched them or they're off their sites. Spin-polarised states are tried as atoms come loose. They're also tried every 70 steps while a bond is broken. If a trial's state is lower, and the atom or group that gains the moment is loose, that gets the difference back as motion, having been pulled back by too high a state. Otherwise the difference is lost. Whatever comes clear of the slab is taken out of the cell, and its energy is corrected for the rest of its way by calculating it and the slab apart. The run ends 60 fs after the last atom had 1 eV or was on its way out, or at a limit of time or steps. It goes on for up to 510 fs after the hardest collision while a halogen, or a projectile heavier than He, is driven in and most of the energy is potential, since it may then rebound. If a bond has changed, an atom other than H is over 2 Å from its place, or the slab has gained or lost an atom, it's then relaxed with its back held, which is a sudden quench.", "surface": "The slab was cut from the bulk crystal, with 3 bilayers and an H-capped back. The lowest bilayer and its H are held. The best arrangements from annealing with the learned potential PET-MAD-S were at most 0.01 eV lower in DFT. The full, ordered layer is an idealised ending. For this impact it was thickened by 3.1 Å of its crystal. The cell is Si₇₂O₉H₁₈, over 115 Å², and 13.8 Å thick. Here only 27 atoms count as its back, and the rest are free.", "known_errors": "This is one trajectory, and no yield or mean. The first collision changes smoothly with the aim and the energy, but what leaves and what damage stays can change wholly with a shift of a few tenths of an Å, as a real surface's vibrations would bring. The surface is undamaged, where one under a plasma is soon disordered. The electrons stay in their ground state, so an ion's neutralisation energy and any heating of the electrons are left out. Along the part of its path that lies no more than 1 Å outside the slab, Lindhard and Scharff's formula puts the projectile's loss to them at 1.8 eV (7% of its energy), which is only a rough guide for so slow an atom. The usual cells' sizes and frictions were tested with the learned potential NEP89 and a ZBL repulsion, on 780 impacts of Ar at 25 to 75 eV on 13 surfaces, against cells of about 800 to 1,500 atoms, which for the amorphous ones were wider but no deeper. The projectile's fate was the same in 97%, and the energy that it kept differed by a mean 0.4% of the impact's. Where either cell lost an atom off its top, both lost as many in about 70%. The counts of broken bonds differed by 28% of their mean. This sort of impact hasn't been checked against measurements.", "doubts": ["Some of these results are doubtful; see the notes after them."], "depths": "Depths count down from the host's top, which is the highest atom of its own elements in the slab at rest, outside any loose molecule, and are negative above that. Bonds are judged by distance.", "first_atoms_near_the_line_of_flight_in_r²SCAN": [{"atom": "O", "depth_Å": -1.67, "off_the_line_by_Å": 1.68, "bonded_to": "1 Si and 1 H", "its_shortest_bond_Å": 0.97, "Bader_charge_e": -1.48}, {"atom": "Si", "depth_Å": 0.0, "off_the_line_by_Å": 1.72, "bonded_to": "3 Si and 1 O", "its_shortest_bond_Å": 1.67, "Bader_charge_e": 0.8}, {"atom": "Si", "depth_Å": 0.77, "off_the_line_by_Å": 1.75, "bonded_to": "4 Si", "its_shortest_bond_Å": 2.34}, {"atom": "Si", "depth_Å": 3.13, "off_the_line_by_Å": 1.77, "bonded_to": "4 Si", "its_shortest_bond_Å": 2.35}], "outcome_in_r²SCAN": "The Ar is still trapped at the end, and once relaxed lies 1.4 Å beneath the host's top, 2.53 Å from the nearest Si. Nothing leaves within 591 fs. Once relaxed, the slab's remaining atoms are within 0.8 Å of their places, and no bond between them is broken or new.", "the_trajectory_in_r²SCAN": {"fs": 591, "steps": 400, "the_projectile's_greatest_depth_Å": 2.49, "its_closest_approaches_Å": {"H": 2.04, "O": 1.99, "Si": 1.81}, "greatest_kinetic_energy_of_one_of_the_slab's_atoms_eV": {"Si": {"in_the_trajectory": 3.15, "from_a_head-on_collision_of_two_free_atoms": 24.24}, "O": {"in_the_trajectory": 2.57, "from_a_head-on_collision_of_two_free_atoms": 20.42}, "H": {"in_the_trajectory": 0.45, "from_a_head-on_collision_of_two_free_atoms": 2.4}}, "where_the_energy_is_at_the_end_eV": {"the_motion_of_all_that_left": 0.0, "the_motion_of_all_that_stayed": 3.4, "potential_energy": 10.27, "taken_up_by_friction": 12.05, "lost_by_the_total's_error": -0.72}, "some_steps": {"columns": ["fs", "the projectile's depth, Å", "its kinetic energy, eV", "its nearest atom, Å", "the slab's kinetic energy, eV", "the potential energy, eV"], "rows": [[1.2, -4.52, 25.02, "H 3.12", 0.0, -0.03], [7.1, -3.87, 24.89, "H 2.66", 0.0, 0.1], [13.0, -3.22, 24.08, "H 2.30", 0.02, 0.88], [19.0, -2.59, 21.81, "O 2.02", 0.4, 2.77], [25.3, -1.97, 19.53, "H 2.05", 1.97, 3.47], [31.9, -1.34, 18.08, "H 2.22", 3.56, 3.33], [38.8, -0.74, 15.11, "Si 2.30", 3.7, 6.17], [47.7, -0.06, 10.98, "Si 2.22", 3.63, 10.36], [88.2, 2.35, 1.83, "Si 1.81", 4.72, 18.18], [217.2, 2.01, 0.47, "Si 2.62", 6.94, 14.58], [420.5, 1.39, 0.19, "Si 2.46", 4.98, 12.26], [582.5, 1.43, 0.09, "Si 2.43", 3.82, 9.96]]}}, "the_hardest_collision": {"about": "The step with the greatest force on the projectile, before anything had left. Its potential energy counts from the slab at rest and the projectile far away, and is a single point in each method on r²SCAN's structures. ", "fs": 88.2, "depth_Å": 2.35, "nearest_atom": "Si", "distance_Å": 1.81, "r²SCAN_force_eV_per_Å": 14.4, "the_projectile's_kinetic_energy_eV": 1.83, "potential_energy_eV": {"r²SCAN": 18.18, "r²SCAN+rVV10": 17.88, "PBEsol": 16.42, "RPBE": 18.48, "HSE06": 18.46}, "the_methods'_spread": "2.06 eV, which is 8% of the impact's energy"}, "afterwards": {"about": "The slab was relaxed in r²SCAN to forces of 0.06 eV/Å, which can leave a few tenths of an eV of strain. The lasting energy is that of this slab over the untouched slab's and the free projectile's. The other methods' are single points on r²SCAN's structures. One k-point couples the damage to its periodic images, so each method's value includes +0.01 eV, by which a shifted 2×2 mesh changes r²SCAN's on the same structures.", "lasting_energy_eV (negative is downhill)": {"r²SCAN": 6.46, "r²SCAN+rVV10": 6.27, "PBEsol": 5.58, "RPBE": 6.64}, "methods_on_its_sign": "they agree", "the_projectile's_place": "-0.35 -0.53 -1.39"}, "starting_structure": {"about": "36 atoms at and beneath the first contact, relaxed in r²SCAN. All places are in Cartesian Å, with x and y from the aim, and z from the host's top. The line of flight crosses x = y = 0 at z = 4.14.", "cell": [[5.766, 9.986, 0.0], [-11.531, 0.0, 0.0], [0.0, 0.0, 27.8]], "r²SCAN_gap_on_these_k-points_eV": 1.62, "atoms": ["H -0.31 -2.01 2.14", "H -0.30 4.65 2.15", "H 1.60 1.33 2.14", "H -2.21 1.33 2.14", "H 3.53 -2.00 2.14", "H -4.15 -1.99 2.14", "O 1.61 0.48 1.67", "O -2.23 0.48 1.67", "O -0.31 -2.85 1.67", "O -0.31 3.80 1.67", "O 3.53 -2.85 1.67", "O -4.15 -2.84 1.67", "O 3.54 3.81 1.67", "Si 1.61 0.60 0.00", "Si -2.23 0.60 0.00", "Si -0.31 -2.73 0.00", "Si -0.31 3.93 0.00", "Si 3.53 -2.73 0.00", "Si -4.15 -2.73 0.00", "Si 3.53 3.93 0.00", "Si -0.31 1.72 -0.77", "Si 1.61 -1.61 -0.77", "Si -2.23 -1.61 -0.77", "Si 3.53 1.72 -0.77", "Si -4.15 1.72 -0.77", "Si -0.31 -4.94 -0.78", "Si 1.61 5.05 -0.77", "Si -0.31 1.75 -3.13", "Si 1.61 -1.58 -3.12", "Si -2.23 -1.58 -3.12", "Si 3.53 1.75 -3.12", "Si -4.15 1.74 -3.12", "Si -0.31 -0.47 -3.91", "Si 1.61 2.86 -3.91", "Si 3.53 -0.47 -3.91", "Si -2.23 2.86 -3.91"]}, "notes_on_the_results": {"doubts": ["The total energy rose by up to 0.72 eV (3% of the impact's energy).", "The run reached its limit of steps at 591 fs, so more might yet have happened."]}, "run_times": ["r²SCAN relaxation in VASP (99 atoms): 453 s on 32 vCPUs (AMD EPYC).", "single points of a free atom or molecule in VASP, in several spin states (r²SCAN) (1 atoms): 32 s on 16 vCPUs (AMD EPYC).", "a leg of a r²SCAN trajectory in VASP, 3 runs (100 atoms): 2,040 to 7,258 s each on 32 vCPUs (AMD EPYC, Intel Xeon).", "single points in VASP (r²SCAN, r²SCAN+rVV10, PBEsol, RPBE), 3 runs (99 to 100 atoms): 254 to 327 s each on 32 vCPUs (AMD EPYC).", "single points of a free atom or molecule in VASP, in several spin states (r²SCAN, r²SCAN+rVV10, PBEsol, RPBE) (1 atoms): 54 s on 16 vCPUs (AMD EPYC).", "r²SCAN relaxation in VASP, after an impact, 2 runs (100 atoms): 751 to 2,752 s each on 32 vCPUs (AMD EPYC).", "single point in VASP (r²SCAN), 2 runs (99 to 100 atoms): 118 to 198 s each on 32 vCPUs (AMD EPYC, Intel Xeon).", "r²SCAN single point in VASP, with Bader's charges by critic2 (99 atoms): 148 s on 32 vCPUs (AMD EPYC).", "single points in VASP (r²SCAN, HSE06), 2 runs (99 to 100 atoms): 855 to 900 s each on 32 vCPUs (Intel Xeon).", "single points of a free atom or molecule in VASP, in several spin states (r²SCAN, HSE06) (1 atoms): 52 s on 16 vCPUs (AMD EPYC)."]}